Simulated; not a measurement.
{"series": "Ions by the loss of vinyl from Al(vinyl)X, in the gas", "what_changes": "the ligand X", "about": "These values are gathered from the members' own records, and the series may have further members that aren't given here. A pair of members is compared in the methods that have both. The methods disagree on it if two put it in opposite orders, each by more than any stated margin, and it's otherwise too close to tell if one is within that margin. Signs are counted likewise. A percentage is null where the mean size is within the margin. Agreement between methods doesn't show that they're right.", "quantities": [{"quantity": "the threshold at 0 K of dissociative attachment, with the electron on what is lost, in eV", "methods_and_checks": ["A threshold is the least energy that an electron has to bring for the parts at rest, with no barrier or resonance calculated, and a negative one means that the step gives out energy. Single points in PySCF, in a triple-zeta basis with diffuse functions (quadruple zeta for CCSD(T)), on ωB97X-D3(BJ) structures, with a shared spin–orbit shift and, unless the value is vertical, zero-point energy. A member may never have been made. Each ion has the lowest form that any start reached. Other isomers weren't searched for, and may lie lower. Thresholds of attachment aren't checked against measurements."], "members": [{"member": "e⁻ + AlH(vinyl) → AlH + C2H3⁻ (X = H)", "ωB97M-V": 1.49, "PBE0-D3(BJ)": 1.89, "r²SCAN-D4": 1.99, "B2GP-PLYP-D3(BJ)": 1.78, "CCSD(T)": 1.63}, {"member": "e⁻ + AlMe(vinyl) → AlMe + C2H3⁻ (X = Me)", "ωB97M-V": 1.42, "PBE0-D3(BJ)": 1.79, "r²SCAN-D4": 1.88, "B2GP-PLYP-D3(BJ)": 1.68, "CCSD(T)": 1.53}, {"member": "e⁻ + Al(vinyl)2 → Al(vinyl) + C2H3⁻ (X = vinyl, vinyl)", "ωB97M-V": 1.4, "PBE0-D3(BJ)": 1.79, "r²SCAN-D4": 1.88, "B2GP-PLYP-D3(BJ)": 1.69, "CCSD(T)": 1.54}, {"member": "e⁻ + Al(vinyl)Cl → AlCl + C2H3⁻ (X = Cl)", "ωB97M-V": 0.94, "PBE0-D3(BJ)": 1.36, "r²SCAN-D4": 1.45, "B2GP-PLYP-D3(BJ)": 1.24, "CCSD(T)": 1.1}], "agreement": {"margin": 0.05, "all methods": {"on_each_member's_sign": {"agree": 4, "disagree": 0}, "on_each_pair's_order": {"agree": 5, "disagree": 0, "too_close_to_tell": 1}}, "PBE0-D3(BJ) against ωB97M-V": {"on_each_member's_sign": {"agree": 4, "disagree": 0}, "on_each_pair's_order": {"agree": 5, "disagree": 0, "too_close_to_tell": 1}, "mean_difference": 0.395, "mean_absolute_difference_as_percent_of_the_mean_size": 30.1, "mean_absolute_difference_in_changes_between_members_as_percent_of_their_mean_size": 9.6}, "r²SCAN-D4 against ωB97M-V": {"on_each_member's_sign": {"agree": 4, "disagree": 0}, "on_each_pair's_order": {"agree": 5, "disagree": 0, "too_close_to_tell": 1}, "mean_difference": 0.487, "mean_absolute_difference_as_percent_of_the_mean_size": 37.1, "mean_absolute_difference_in_changes_between_members_as_percent_of_their_mean_size": 10.2}, "B2GP-PLYP-D3(BJ) against ωB97M-V": {"on_each_member's_sign": {"agree": 4, "disagree": 0}, "on_each_pair's_order": {"agree": 5, "disagree": 0, "too_close_to_tell": 1}, "mean_difference": 0.285, "mean_absolute_difference_as_percent_of_the_mean_size": 21.7, "mean_absolute_difference_in_changes_between_members_as_percent_of_their_mean_size": 7.2}, "CCSD(T) against ωB97M-V": {"on_each_member's_sign": {"agree": 4, "disagree": 0}, "on_each_pair's_order": {"agree": 5, "disagree": 0, "too_close_to_tell": 1}, "mean_difference": 0.138, "mean_absolute_difference_as_percent_of_the_mean_size": 10.5, "mean_absolute_difference_in_changes_between_members_as_percent_of_their_mean_size": 9.0}}}, {"quantity": "the threshold at 0 K of dissociative ionisation, in eV", "methods_and_checks": ["A threshold is the least energy that an electron has to bring for the parts at rest, with no barrier or resonance calculated, and a negative one means that the step gives out energy. Single points in PySCF, in a triple-zeta basis with diffuse functions (quadruple zeta for CCSD(T)), on ωB97X-D3(BJ) structures, with a shared spin–orbit shift and, unless the value is vertical, zero-point energy. A member may never have been made. Each ion has the lowest form that any start reached. Other isomers weren't searched for, and may lie lower. The check that follows covers only the members that are marked as within it. On 16 measured thresholds of dissociative ionisation (of halomethanes, three hydrides and three carbonyls), ωB97M-V is off by a mean of 0.25 eV (2.1%), which passes the limit of 3% that was set beforehand, as do its trends."], "members": [{"member": "e⁻ + AlH(vinyl) → AlH⁺ + C2H3 + 2 e⁻ (X = H)", "ωB97M-V": 10.4, "PBE0-D3(BJ)": 10.54, "r²SCAN-D4": 10.46, "B2GP-PLYP-D3(BJ)": 10.49, "CCSD(T)": 10.58}, {"member": "e⁻ + AlMe(vinyl) → AlMe⁺ + C2H3 + 2 e⁻ (X = Me)", "ωB97M-V": 9.85, "PBE0-D3(BJ)": 9.96, "r²SCAN-D4": 9.9, "B2GP-PLYP-D3(BJ)": 9.96, "CCSD(T)": 10.05}, {"member": "e⁻ + Al(vinyl)2 → Al(vinyl)⁺ + C2H3 + 2 e⁻ (X = vinyl, vinyl)", "ωB97M-V": 9.91, "PBE0-D3(BJ)": 10.01, "r²SCAN-D4": 9.93, "B2GP-PLYP-D3(BJ)": 10.02, "CCSD(T)": 10.12}, {"member": "e⁻ + Al(vinyl)Cl → AlCl⁺ + C2H3 + 2 e⁻ (X = Cl)", "ωB97M-V": 10.93, "PBE0-D3(BJ)": 11.01, "r²SCAN-D4": 10.89, "B2GP-PLYP-D3(BJ)": 10.97, "CCSD(T)": 11.02}], "agreement": {"margin": 0.05, "all methods": {"on_each_member's_sign": {"agree": 4, "disagree": 0}, "on_each_pair's_order": {"agree": 5, "disagree": 0, "too_close_to_tell": 1}}, "PBE0-D3(BJ) against ωB97M-V": {"on_each_member's_sign": {"agree": 4, "disagree": 0}, "on_each_pair's_order": {"agree": 5, "disagree": 0, "too_close_to_tell": 1}, "mean_difference": 0.107, "mean_absolute_difference_as_percent_of_the_mean_size": 1.0, "mean_absolute_difference_in_changes_between_members_as_percent_of_their_mean_size": 5.1}, "r²SCAN-D4 against ωB97M-V": {"on_each_member's_sign": {"agree": 4, "disagree": 0}, "on_each_pair's_order": {"agree": 5, "disagree": 0, "too_close_to_tell": 1}, "mean_difference": 0.0225, "mean_absolute_difference_as_percent_of_the_mean_size": 0.4, "mean_absolute_difference_in_changes_between_members_as_percent_of_their_mean_size": 8.8}, "B2GP-PLYP-D3(BJ) against ωB97M-V": {"on_each_member's_sign": {"agree": 4, "disagree": 0}, "on_each_pair's_order": {"agree": 6, "disagree": 0}, "mean_difference": 0.0875, "mean_absolute_difference_as_percent_of_the_mean_size": 0.9, "mean_absolute_difference_in_changes_between_members_as_percent_of_their_mean_size": 6.2}, "CCSD(T) against ωB97M-V": {"on_each_member's_sign": {"agree": 4, "disagree": 0}, "on_each_pair's_order": {"agree": 6, "disagree": 0}, "mean_difference": 0.17, "mean_absolute_difference_as_percent_of_the_mean_size": 1.7, "mean_absolute_difference_in_changes_between_members_as_percent_of_their_mean_size": 10.2}}}, {"quantity": "the threshold at 0 K of dissociative attachment, with the electron on what remains, in eV", "methods_and_checks": ["A threshold is the least energy that an electron has to bring for the parts at rest, with no barrier or resonance calculated, and a negative one means that the step gives out energy. Single points in PySCF, in a triple-zeta basis with diffuse functions (quadruple zeta for CCSD(T)), on ωB97X-D3(BJ) structures, with a shared spin–orbit shift and, unless the value is vertical, zero-point energy. A member may never have been made. Each ion has the lowest form that any start reached. Other isomers weren't searched for, and may lie lower. Thresholds of attachment aren't checked against measurements."], "members": [{"member": "e⁻ + AlH(vinyl) → AlH⁻ + C2H3 (X = H)", "ωB97M-V": 2.14, "PBE0-D3(BJ)": 2.09, "r²SCAN-D4": 2.03, "B2GP-PLYP-D3(BJ)": 2.27, "CCSD(T)": 2.09}, {"member": "e⁻ + Al(vinyl)2 → Al(vinyl)⁻ + C2H3 (X = vinyl, vinyl)", "ωB97M-V": 2.11, "PBE0-D3(BJ)": 2.04, "r²SCAN-D4": 1.93, "B2GP-PLYP-D3(BJ)": 2.22, "CCSD(T)": 2.07}, {"member": "e⁻ + Al(vinyl)Cl → AlCl⁻ + C2H3 (X = Cl)", "ωB97M-V": 1.64, "PBE0-D3(BJ)": 1.61, "r²SCAN-D4": 1.59, "B2GP-PLYP-D3(BJ)": 1.75, "CCSD(T)": 1.62}], "agreement": {"margin": 0.05, "all methods": {"on_each_member's_sign": {"agree": 3, "disagree": 0}, "on_each_pair's_order": {"agree": 2, "disagree": 0, "too_close_to_tell": 1}}, "PBE0-D3(BJ) against ωB97M-V": {"on_each_member's_sign": {"agree": 3, "disagree": 0}, "on_each_pair's_order": {"agree": 2, "disagree": 0, "too_close_to_tell": 1}, "mean_difference": -0.05, "mean_absolute_difference_as_percent_of_the_mean_size": 2.5, "mean_absolute_difference_in_changes_between_members_as_percent_of_their_mean_size": 8.0}, "r²SCAN-D4 against ωB97M-V": {"on_each_member's_sign": {"agree": 3, "disagree": 0}, "on_each_pair's_order": {"agree": 2, "disagree": 0, "too_close_to_tell": 1}, "mean_difference": -0.113, "mean_absolute_difference_as_percent_of_the_mean_size": 5.8, "mean_absolute_difference_in_changes_between_members_as_percent_of_their_mean_size": 26.0}, "B2GP-PLYP-D3(BJ) against ωB97M-V": {"on_each_member's_sign": {"agree": 3, "disagree": 0}, "on_each_pair's_order": {"agree": 2, "disagree": 0, "too_close_to_tell": 1}, "mean_difference": 0.117, "mean_absolute_difference_as_percent_of_the_mean_size": 5.9, "mean_absolute_difference_in_changes_between_members_as_percent_of_their_mean_size": 4.0}, "CCSD(T) against ωB97M-V": {"on_each_member's_sign": {"agree": 3, "disagree": 0}, "on_each_pair's_order": {"agree": 2, "disagree": 0, "too_close_to_tell": 1}, "mean_difference": -0.0367, "mean_absolute_difference_as_percent_of_the_mean_size": 1.9, "mean_absolute_difference_in_changes_between_members_as_percent_of_their_mean_size": 6.0}}}]}